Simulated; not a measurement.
{"formula": "C9H20N2O4", "space_group": "P2_1", "property": "spin–orbit splittings at the band edges", "method": {"name": "r²SCAN with spin–orbit coupling", "program": "dft", "known_error": "In our tests on 11 semiconductors with no atom heavier than tellurium, r²SCAN's split-off energies were typically 5% under the measured ones (in Carrier and Wei, arXiv:cond-mat/0403409), while its gaps are usually too narrow, and its spin splittings have had only one test against measurement (Sakano et al., arXiv:1205.3005)."}, "notes": ["The bands, and so the gap, were made self-consistent with spin–orbit coupling, with no atom moved.", "Coordinates of k are in the reciprocal axes of the conventional cell.", "The remaining notes are on the crystal's structure and ground state.", "In a crystal of molecules, the gap in r²SCAN+rVV10 was typically 35 to 45% narrower than by G₀W₀ in our tests."], "values": {"r²SCAN_gap_without_the_coupling_eV": 5.49, "r²SCAN_gap_with_the_coupling_eV": 5.49, "valence_top_at": "near k = (0, 0.48, 0)", "conduction_bottom_at": "zone-boundary point k = (0.5, 0, 0)", "valence_spin_splitting_meV": 1, "conduction_spin_splitting_meV": 0, "conduction_spin_splitting_coefficient_α_eV_Å": "under 0.05"}, "structure": {"cell": {"a": 9.842, "b": 4.68, "c": 12.6, "beta": 108.83}, "sites": [["C", "2a", 0.0096, 0.0232, 0.1281], ["C", "2a", 0.0487, 0.5699, 0.6897], ["C", "2a", 0.0699, 0.6898, 0.8066], ["C", "2a", 0.1343, 0.7514, 0.6332], ["C", "2a", 0.3108, 0.5662, 0.102], ["C", "2a", 0.3621, 0.5, 0.3527], ["C", "2a", 0.428, 0.1808, 0.8522], ["C", "2a", 0.457, 0.6772, 0.3021], ["C", "2a", 0.4586, 0.5448, 0.1907], ["H", "2a", 0.0066, 0.6204, 0.9538], ["H", "2a", 0.0285, 0.3027, 0.8855], ["H", "2a", 0.0338, 0.9123, 0.7971], ["H", "2a", 0.0834, 0.3481, 0.6928], ["H", "2a", 0.1111, 0.0485, 0.4633], ["H", "2a", 0.1249, 1.0159, 0.1725], ["H", "2a", 0.1512, 0.2747, 0.3708], ["H", "2a", 0.1622, 0.9144, 0.3578], ["H", "2a", 0.1853, 0.6911, 0.8519], ["H", "2a", 0.2263, 0.48, 0.1314], ["H", "2a", 0.284, 0.7895, 0.0783], ["H", "2a", 0.3097, 0.4499, 0.0265], ["H", "2a", 0.3191, 0.1499, 0.7948], ["H", "2a", 0.3354, 0.3456, 0.6328], ["H", "2a", 0.3456, -0.0158, 0.6174], ["H", "2a", 0.4001, 0.2144, 0.5348], ["H", "2a", 0.4186, 0.8974, 0.2905], ["H", "2a", 0.4332, 0.0848, 0.9326], ["H", "2a", 0.446, 0.4108, 0.865], ["H", "2a", 0.4865, 0.3189, 0.208], ["O", "2a", 0.0742, 0.9708, 0.5824], ["O", "2a", 0.2337, 0.5783, 0.3335], ["O", "2a", 0.2622, 0.6775, 0.647], ["O", "2a", 0.4189, 0.282, 0.4068], ["N", "2a", 0.1055, 0.0784, 0.3796], ["N", "2a", 0.3956, 0.1804, 0.6155]], "relaxed_in": "r²SCAN+rVV10", "starting_structure": "a measured one from the Crystallography Open Database"}, "ground_state": {"method": "r²SCAN+rVV10", "program": "dft", "energy_above_hull_meV_per_atom": 71, "magnetic_order": "none"}, "notes_on_the_results": {"notes": ["Without the coupling, neither edge is a threefold level that lies clear of the other bands, so no split-off energy is given.", "Spins at the valence edge: the band's two branches lie within 1 meV of each other. At the zone-boundary point k = (0, 0.5, 0) the level is fourfold, or nearly, so no one linear coefficient describes it. In the directions that were tried, a step of 0.004 Å⁻¹ parts the two levels nearest the gap as an α of up to 0.05 eV Å would, which doesn't count.", "Spins at the conduction edge: the band's two branches lie within 1 meV of each other. Near the zone-boundary point k = (0.5, 0, 0) they have no splitting that is linear in k, or one with a coefficient under 0.05 eV Å."]}, "run_times": {"this_property": ["r²SCAN single point, 2 runs (70 atoms): 16 s (18 k-points) and 27 s (70 k-points) on 16 vCPUs (Intel Xeon).", "r²SCAN single point with band energies, 2 runs (70 atoms, 18 k-points): 24 s (bands at 25 k-points) and 56 s (bands at 73 k-points) on 16 vCPUs (Intel Xeon).", "r²SCAN+SOC single point with band energies (70 atoms, 18 k-points, with a search for the band edges over many further k-points): 3.6 min on 16 vCPUs (Intel Xeon).", "Together these used 90 vCPU-minutes."]}}